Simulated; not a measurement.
{"formula": "NaBaIF2", "space_group": "P4mm", "property": "electric field gradients and quadrupole couplings", "method": {"name": "r²SCAN+rVV10", "program": "dft", "known_error": "In our tests on 74 crystals, 83 quadrupole couplings of various elements lay typically 10% from the measured ones, and within 25% four times in five, though small ones can be far off."}, "notes": ["The gradients are for atoms at rest. Vzz is the tensor's principal value of largest size. A coupling is the size of eQVzz/h, for the isotope's tabulated quadrupole moment Q (Stone, IAEA, INDC(NDS)-0833, 2021).", "Spin–orbit coupling is left out, which can move the gradients at and beside I. In our tests it moved some heavy elements' by next to nothing, and Bi's in Bi₂Se₃ by over half.", "The remaining notes are on the crystal's structure and ground state.", "The gap of a halide in r²SCAN+rVV10 is typically 25 to 35% too narrow, by our tests.", "With spin–orbit coupling a gap in r²SCAN+rVV10 is usually too narrow, so it needn't be nearer the real one than the gap without."], "values": {"sites": {"Na": {"Vzz_1e21_V_per_m2": 1.07, "asymmetry": 0.0, "isotope": "23Na", "quadrupole_coupling_size_MHz": 2.7, "highest_NQR_line_MHz": 1.35}, "Ba": {"Vzz_1e21_V_per_m2": 6.94, "asymmetry": 0.0, "isotope": "137Ba", "quadrupole_coupling_size_MHz": 39.6, "highest_NQR_line_MHz": 19.8}, "I": {"Vzz_1e21_V_per_m2": 3.16, "asymmetry": 0.0, "Vzz_axis": "along c (towards a neighbouring Na)", "isotope": "127I", "quadrupole_coupling_size_MHz": 52.5, "highest_NQR_line_MHz": 15.8}, "F": {"Vzz_1e21_V_per_m2": 0.47, "asymmetry": 0.1}}}, "structure": {"cell": {"a": 4.415, "c": 6.934}, "sites": [["Na", "1a", 0, 0, 0], ["Ba", "1b", 0.5, 0.5, 0.2897], ["I", "1a", 0, 0, 0.5547], ["F", "2c", 0.5, 0, 0.1023]], "relaxed_in": "r²SCAN+rVV10", "starting_structure": "a calculated one from the Alexandria database"}, "ground_state": {"method": "r²SCAN+rVV10", "program": "dft", "energy_above_hull_meV_per_atom": 69, "magnetic_order": "none"}, "notes_on_the_results": {"notes": ["By Löwdin's projections, I's p orbital along the axis of Vzz holds 1.81 electrons, and the two across it 1.82 each on average. These counts move charge from anions to cations, so they compare only between sites with like neighbours, and to about 0.03 electron. In our tests an imbalance of under 0.2 electron followed the gradient poorly."]}, "run_times": {"this_property": ["r²SCAN+rVV10 single point with electric field gradients (5 atoms, 294 k-points): 16 s on 4 vCPUs (Intel Xeon).", "r²SCAN+rVV10 single point (5 atoms, 294 k-points): 16 s on 4 vCPUs (Intel Xeon).", "Together these used 2.1 vCPU-minutes."]}}